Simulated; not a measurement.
{"formula": "SrY2Si3O10", "space_group": "P-1", "property": "point defect", "of": {"defect": "Y on Sr's site"}, "method": {"name": "HSE06 supercell at one k-point, with the atoms held where r²SCAN left them after a search in PBEsol, and corrected for its size", "program": "VASP 6.6.1, with our DFT code for the band gap and the permittivities, and pydefect 0.10.1 for the correction"}, "notes": ["Charges from +1 to −3 were calculated, in a supercell of 64 atoms whose images lie 9.5 Å apart. There, at one mean-value k-point, away from Γ, VASP relaxed 19 defect structures with PBEsol, and then, with r²SCAN, the best at each charge that the defect held. A relaxation stops, often at its first step in the second functional, once it is predicted to gain under 4 meV more in the first or 8 meV in the second, and that gain is counted. One that runs out of steps may have up to 50 meV left. The size correction (after Kumagai and Oba) uses a static permittivity of 8.7 to 11.2 by axis.", "This Y has its usual valence at a charge of +1, so at −1 and −3 the last electrons may be trapped on the host's atoms beside it. Only the nearest neighbours are listed, so longer bonds may be left out.", "The remaining notes are on the crystal's structure and ground state.", "The gap in r²SCAN is typically 20 to 30% too narrow, by our tests."], "caution": "Some of these results are doubtful; see the notes after them.", "values": {"host_band_gap_eV": 6.82, "stable_charges": null, "transition_levels": [{"charges": "+1/-1", "above_valence_band_eV": null, "below_conduction_band_eV": null}, {"charges": "-1/-3", "above_valence_band_eV": null, "below_conduction_band_eV": null}]}, "structure": {"cell": {"a": 6.763, "b": 6.901, "c": 9.281, "alpha": 72.31, "beta": 86.39, "gamma": 88.05}, "sites": [["Sr", "2i", 0.0977, 0.4057, 0.3179], ["Y", "2i", 0.3406, 0.237, 0.6903], ["Y", "2i", 0.3609, 0.7458, 0.9927], ["Si", "2i", 0.1651, 0.8583, 0.3319], ["Si", "2i", 0.1726, 0.2272, 0.0412], ["Si", "2i", 0.3791, 0.755, 0.6273], ["O", "2i", 0.0303, 0.2781, 0.618], ["O", "2i", 0.0329, 0.7088, 0.0371], ["O", "2i", 0.1153, 0.0855, 0.2195], ["O", "2i", 0.2397, 0.8859, 0.4883], ["O", "2i", 0.2698, 0.5445, 0.7169], ["O", "2i", 0.3184, 0.3994, 0.0656], ["O", "2i", 0.3226, 0.1029, 0.9546], ["O", "2i", 0.3308, 0.7427, 0.2506], ["O", "2i", 0.3862, 0.8945, 0.7404], ["O", "2i", 0.4116, 0.2929, 0.4482]], "relaxed_in": "r²SCAN", "starting_structure": "a measured one from the Crystallography Open Database"}, "ground_state": {"method": "r²SCAN", "program": "our DFT code", "energy_above_hull_meV_per_atom": 0, "magnetic_order": "none"}, "notes_on_the_results": {"notes": ["VASP then ran HSE06 on five of the defect's structures and on the perfect cell, with the atoms held. Those are the states that were stable in r²SCAN or might become so, and the hybrid hasn't tested any other charge. The valence-band top is the perfect cell's highest level, moved by r²SCAN's step from its k-point to the true top, and the gap of 6.8 eV is HSE06's by our DFT code.", "As the Fermi level rises through the gap, the defect's charge seems to go from +1 to −1, then −3. (+1/−1) isn't settled: at a charge of 0, the study in r²SCAN, with self-interaction taken out, traps its electron, and the hybrid binds it less than that study does, and by under 0.6 eV if at all, on a structure from that study. Whatever that state's energy, the charges +1 and −1 cross 6.08 eV above the valence-band top and 0.73 eV below the conduction-band bottom, so the donor level is at least that deep. The charge of −1 may not be stable at all, since the state at a charge of 0 may lie lower. (−1/−3) isn't settled, and came out 6.74 eV above the valence-band top and 0.08 eV below the conduction-band bottom. It takes more than one electron at once, but there the charge −2 lies 0.02 eV higher, so near that a negative U isn't shown.", "Counting from the valence-band top, the study from r²SCAN's energies, in the same gap, has (+1/0) at 5.52 eV; (0/−1) unsettled at 6.57 eV; (−1/−2) at 6.61 eV; (−2/−3) at 6.76 eV. That study's energy at a charge of 0 isn't plain r²SCAN's, whose self-interaction tends to spread a carrier. The trapped electron's energy is taken from its orbital, as calculated in the same structure without that carrier. Not all of that study's levels are settled.", "At a charge of +1, it has 8 O at 2.27 to 2.70 Å, where Sr had 8 O at 2.49 to 2.85 Å. At a charge of −1, it has 7 O at 2.23 to 2.73 Å, where Sr had 8 O at 2.49 to 2.85 Å (of which 1 O is now 2.93 Å away), and lies 0.4 Å off the site, and one O atom has moved 0.8 Å off its site. At a charge of −3, it has 8 O at 2.29 to 2.88 Å, where Sr had 8 O at 2.49 to 2.85 Å (of which 1 O is now 3.31 Å away), and 2 O atoms have moved 0.8 to 1.0 Å off their sites.", "With self-interaction taken out, the study in r²SCAN traps an electron 1.29 eV from the conduction-band bottom, at a charge of 0. Methods can differ by half an eV or more on such a carrier, even on one structure.", "That near the conduction-band bottom, and at so high a charge, (−1/−3) may not lie in the gap at all, given the error of the correction for the cell's size.", "These further numbers aren't settled. A state at a charge of 0 isn't counted, since a carrier is bound less than in r²SCAN with its self-interaction taken out. If it is counted, then by HSE06's own states, at +1, 0, −1, −2 and −3, the metastable (+1/0) lies 0.55 eV below the conduction-band bottom.", "HSE06 often makes so wide a gap too narrow, by a few tenths of an eV or, in the widest, by over 2 eV, so levels may lie further from one edge or both than is given, and one just inside the true gap may be missed."], "on_the_method": {"known_error": "This sort of defect wasn't checked systematically, but donors' levels deeper than 0.1 eV were 0.3 eV from measured ones on average, and anion vacancies' 0.5 eV."}}, "run_times": {"this_property": ["Our DFT code, r²SCAN single point (32 atoms, 24 k-points): 6 s on 16 vCPUs (AMD EPYC).", "Our DFT code, HSE06 single point with band energies (32 atoms, 18 k-points, bands at 1 k-point): 2.8 min on 16 vCPUs (AMD EPYC).", "Our DFT code, r²SCAN single point with band energies (32 atoms, 54 k-points, bands at 4 k-points): 13 s on 16 vCPUs (Intel Xeon).", "Our DFT code, r²SCAN DFPT Γ-point phonons, permittivity and Born charges with their ground state (32 atoms, 24 k-points, further k-points of its own for the field's response): 86 s on 16 vCPUs (AMD EPYC).", "pydefect, finite-size charge corrections, 31 runs: 2 to 4 s each on 4 vCPUs, summing to 76 s.", "Its runs, timed or not, include those on the perfect crystal, and the semilocal search for the defect's structures."]}}